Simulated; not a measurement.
{"material": "amorphous Zr₇₂Hf₁₆Si₁₂ oxide", "family": "amorphous high-κ oxides", "design": {"base": "Zr", "second": "Si", "second_percent": 12, "third": "Hf", "third_percent": 16, "fourth": null, "fourth_percent": 0, "nitrogen": 0}, "nominal_atomic_percent": {"Hf": 5.33, "O": 66.67, "Si": 4.0, "Zr": 24.0}, "method": "One cell of this glass, which learned potentials quenched from the melt and DFT then relaxed. One cell's values scatter about the glass's. Springs kept the hot anions from pairing. So fast a quench leaves more disorder than a real glass has, and the composition may really crystallise or unmix. VASP then calculated the cells in r²SCAN+rVV10 at one k-point, without spin. A cell counts as relaxed if no force is over 0.15 eV/Å. A learned potential proposes how the ions follow a strain or a field, and directions in which it slides are pinned. That can leave one cell's modulus a fifth too high. The moduli are Voigt's averages, an upper bound. Neighbours are counted within 1.32 times the cation's usual distance to its three nearest anions, and their means are over the cations. The mean bond length averages each kind of bond's median. The formation energy is from the elements' crystals and molecules, whose runs had their own cutoff and k-meshes, with no correction. The electrons' responses are plain r²SCAN's. The spectrum is of independent electrons on a finer mesh, with the empty bands raised by HSE06's shift. Tauc's line is fitted where α is 30,000 to 200,000 per cm, and no gap is given where it ends well below the cells' lowest transitions. The index is at 633 nm, from ε∞ in a finite field, with that spectrum's dispersion.", "check_against_measurements": {"summary": "Against measurements on dense films and bulk glasses of oxides and oxynitrides, this method's mean error, and its root-mean-square error in a change, were: density 1% low and 5% (45 cases); Young's modulus 18% low and 21% (29 cases); index 1% high and 3% (34 cases); dielectric constant κ 3% low and 37% (76 cases); Tauc gap 13% low and 23% (31 cases, and 1 with no value). Over amorphous materials of all sorts, they were 1% high and 2% for 50 bond lengths, and 1% high and 13% for 53 coordination numbers. No formation energy or thermal conductivity was compared.", "properties": {"density": {"bar": "met", "least_change_taken_as_resolved": "12%"}, "Young's modulus": {"bar": "missed, with an error in a change of 21% (23% among films), against a bar of 11% and 64% for predicting no change", "least_change_taken_as_resolved": "26%"}, "refractive index": {"bar": "missed, with an error in a change of 4.1% among films, against a bar of 3.5% and 19% for predicting no change", "least_change_taken_as_resolved": "7%"}, "dielectric constant κ": {"bar": "missed, with an error in a change of 37% (45% among films), against a bar of 15% and 90% for predicting no change", "least_change_taken_as_resolved": "57%"}, "Tauc gap": {"bar": "missed, with an error in a change of 23%, against a bar of 9% and 39% for predicting no change", "least_change_taken_as_resolved": "26%"}, "mean bond length": {"bar": "missed, with an error in a change of 2.7% among films, against a bar of 2% and 22% for predicting no change", "least_change_taken_as_resolved": "4%"}, "mean coordination number": {"bar": "missed, with an error in a change of 13% (15% among films), against a bar of 10% and 69% for predicting no change", "least_change_taken_as_resolved": "17%"}}}, "known_limit": "In the comparison with measurements, five of nine films with much La or Zr had a calculated κ of 1.6 to 1.8 times the measured one, though two of LaLuO₃ had a third too little. So a rise in κ that comes from adding either may not be real.", "atoms_in_the_cell": {"Hf": 5, "O": 66, "Si": 4, "Zr": 24}, "density_g_per_cm3": 5.811, "youngs_modulus_gpa": 144.721, "mean_coordination": 6.394, "mean_bond_length_angstrom": 2.11, "formation_energy_ev_per_atom": -3.568, "static_dielectric_constant": 20.985, "refractive_index": 2.12, "tauc_gap_ev": 5.019, "bulk_modulus_gpa": 110.087, "shear_modulus_gpa": 56.492, "electronic_dielectric_constant": 4.35, "hse06_gap_between_levels_at_gamma_ev": 4.828, "failures": [], "structure_from_the_learned_potential": {"cubic_cell_side_angstrom": 10.693, "positions_angstrom": {"Hf": [[3.133, 1.44, 7.091], [4.978, 1.694, 2.432], [2.064, 0.03, 3.508], [1.092, 8.439, 9.278], [9.704, 9.14, 6.707]], "O": [[5.056, 8.497, 0.026], [4.307, 2.969, 8.146], [2.819, 6.765, 2.682], [3.963, 6.261, 0.262], [6.32, 0.84, 3.879], [9.652, 5.916, 10.397], [7.33, 6.502, 8.398], [7.481, 7.705, 2.213], [0.839, 5.963, 4.921], [0.242, 5.723, 2.326], [0.33, 10.062, 8.111], [3.512, 1.562, 4.0], [3.071, 0.794, 1.786], [5.923, 0.494, 1.205], [2.623, 8.838, 4.201], [1.23, 4.966, 8.542], [5.779, 4.605, 10.129], [9.037, 0.516, 10.148], [3.127, 3.287, 5.866], [4.92, 5.883, 7.782], [10.268, 4.212, 5.915], [0.096, 0.312, 3.315], [1.529, 6.981, 10.662], [4.19, 7.927, 5.946], [6.324, 8.01, 4.581], [3.317, 10.139, 7.683], [8.205, 10.064, 2.586], [5.023, 5.668, 5.124], [9.918, 8.022, 2.774], [1.235, 3.045, 3.892], [7.66, 1.423, 5.894], [10.096, 7.476, 8.11], [3.569, 3.942, 3.161], [0.799, 0.706, 0.274], [8.93, 10.033, 5.07], [10.129, 8.714, 10.61], [6.471, 0.526, 9.058], [1.838, 1.852, 8.68], [9.238, 4.763, 7.989], [7.138, 5.059, 6.042], [6.857, 3.44, 8.03], [9.573, 1.982, 7.562], [4.511, 2.731, 0.663], [2.267, 3.798, 0.552], [8.91, 4.197, 1.771], [7.463, 9.221, 10.49], [5.011, 0.951, 6.388], [4.101, 1.027, 9.662], [5.504, 5.947, 2.667], [7.39, 6.445, 0.092], [0.469, 8.471, 5.493], [8.364, 7.702, 6.074], [9.196, 1.605, 1.855], [2.758, 9.264, 10.058], [8.739, 3.066, 4.302], [6.067, 3.43, 2.475], [1.859, 7.536, 7.659], [10.208, 3.144, 10.423], [8.473, 5.852, 3.737], [5.84, 3.075, 5.114], [8.326, 9.489, 8.235], [2.06, 0.321, 5.661], [7.667, 2.868, 10.571], [1.479, 9.204, 1.982], [4.593, 8.797, 2.459], [5.612, 8.34, 8.179]], "Si": [[2.816, 3.05, 4.265], [9.005, 2.848, 0.845], [7.819, 10.443, 9.449], [6.127, 1.479, 5.39]], "Zr": [[4.651, 9.832, 9.151], [4.395, 7.373, 3.981], [8.94, 6.308, 1.741], [0.901, 5.047, 10.472], [2.463, 8.931, 6.286], [8.272, 8.282, 4.062], [5.104, 4.191, 6.756], [8.627, 0.973, 3.866], [6.258, 7.098, 6.532], [8.622, 7.7, 9.545], [5.679, 2.471, 9.611], [1.023, 7.426, 3.523], [7.959, 4.702, 9.504], [2.573, 1.807, 0.094], [10.617, 1.288, 8.989], [10.248, 10.239, 1.404], [6.623, 4.764, 3.941], [5.493, 6.637, 9.617], [10.4, 4.374, 3.888], [0.225, 5.775, 7.087], [8.503, 3.351, 6.521], [4.418, 4.672, 1.468], [6.381, 9.297, 1.59], [3.158, 8.062, 1.026]]}}, "structure_relaxed_by_dft": {"cubic_cell_side_angstrom": 10.669, "positions_angstrom": {"Hf": [[3.145, 1.442, 7.157], [4.969, 1.689, 2.436], [2.042, 0.055, 3.535], [1.094, 8.412, 9.268], [9.716, 9.141, 6.687]], "O": [[5.032, 8.475, 0.03], [4.229, 3.04, 8.149], [2.794, 6.745, 2.7], [3.948, 6.244, 0.255], [6.3, 0.805, 3.874], [9.628, 6.009, 10.332], [7.329, 6.456, 8.38], [7.454, 7.692, 2.25], [0.788, 5.954, 4.894], [0.168, 5.514, 2.2], [0.371, 10.038, 8.09], [3.56, 1.494, 4.035], [3.052, 0.813, 1.804], [5.882, 0.473, 1.178], [2.646, 8.838, 4.19], [1.197, 4.977, 8.684], [5.803, 4.599, 10.166], [9.024, 0.501, 10.192], [3.151, 3.258, 5.858], [4.924, 5.871, 7.762], [10.335, 4.113, 5.998], [0.066, 0.343, 3.312], [1.52, 7.006, 0.036], [4.199, 7.891, 5.935], [6.34, 7.989, 4.581], [3.331, 10.095, 7.669], [8.223, 10.058, 2.551], [5.026, 5.642, 5.103], [9.915, 7.962, 2.755], [1.278, 2.981, 3.902], [7.67, 1.445, 5.846], [10.087, 7.486, 8.064], [3.632, 3.826, 3.122], [0.793, 0.727, 0.289], [8.926, 10.03, 5.062], [10.112, 8.72, 10.569], [6.445, 0.515, 9.014], [1.796, 1.879, 8.673], [9.204, 4.746, 8.019], [7.148, 5.059, 6.003], [6.789, 3.447, 7.973], [9.441, 1.949, 7.635], [4.518, 2.684, 0.632], [2.289, 3.787, 0.587], [8.46, 4.315, 1.293], [7.427, 9.21, 10.434], [5.034, 0.978, 6.439], [4.054, 1.041, 9.532], [5.493, 5.903, 2.65], [7.337, 6.537, 0.077], [0.496, 8.483, 5.431], [8.388, 7.692, 6.055], [9.127, 1.722, 1.889], [2.744, 9.262, 10.045], [8.741, 3.122, 4.28], [6.107, 3.374, 2.447], [1.86, 7.504, 7.641], [10.15, 3.161, 10.423], [8.493, 5.751, 3.676], [5.827, 3.056, 5.08], [8.349, 9.526, 8.198], [2.058, 0.33, 5.673], [7.616, 2.68, 10.355], [1.458, 9.207, 2.009], [4.598, 8.769, 2.455], [5.638, 8.325, 8.163]], "Si": [[2.863, 2.99, 4.264], [8.865, 2.813, 0.752], [7.808, 10.449, 9.426], [6.12, 1.465, 5.383]], "Zr": [[4.673, 9.809, 9.134], [4.414, 7.346, 3.974], [8.858, 6.305, 1.703], [0.869, 5.066, 10.652], [2.482, 8.908, 6.278], [8.282, 8.28, 4.063], [5.083, 4.181, 6.723], [8.627, 0.999, 3.857], [6.273, 7.058, 6.514], [8.594, 7.706, 9.483], [5.659, 2.461, 9.532], [1.04, 7.46, 3.548], [7.953, 4.702, 9.607], [2.575, 1.808, 0.091], [10.585, 1.273, 8.993], [10.227, 10.208, 1.4], [6.636, 4.716, 3.907], [5.485, 6.63, 9.59], [10.444, 4.354, 3.971], [0.243, 5.708, 7.182], [8.48, 3.37, 6.552], [4.448, 4.636, 1.413], [6.372, 9.274, 1.571], [3.15, 8.051, 1.026]]}}, "run_times": ["melt and quench on the learned potential PET-MAD-S 1.6 (with VASP's single points, to correct its pressure), 6 runs (99 to 102 atoms): 5,384 to 5,992 s each on 4 vCPUs (AMD EPYC).", "r²SCAN+rVV10 relaxation in VASP, 6 runs (99 to 102 atoms): 344 to 964 s each on 16 vCPUs (AMD EPYC, Intel Xeon).", "r²SCAN response to a field in VASP, 4 runs (99 to 102 atoms): 874 to 1,886 s each on 16 vCPUs (AMD EPYC, Intel Xeon).", "r²SCAN+rVV10 force constants in VASP, 4 runs (99 to 102 atoms): 529 to 761 s each on 16 vCPUs (AMD EPYC, Intel Xeon).", "r²SCAN+rVV10 elastic constants in VASP, 6 runs (99 to 102 atoms): 778 to 1,327 s each on 16 vCPUs (AMD EPYC).", "HSE06 levels in VASP, 4 runs (99 to 102 atoms): 212 to 363 s each on 16 vCPUs (AMD EPYC).", "r²SCAN optical spectrum in VASP, 4 runs (99 to 102 atoms): 678 to 920 s each on 16 vCPUs (AMD EPYC, Intel Xeon)."]}